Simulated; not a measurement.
{"formula": "Sr2Pd3Ag", "space_group": "R-3m", "property": "relaxed structure and formation energy", "method": {"name": "r²SCAN", "program": "dft", "known_error": "On alloys and other crystals with few anions or none in our tests, it missed measured formation enthalpies by 0.05 eV per atom and volumes by 1.5% on average. Its competing phases and elements may have used one too. Put on one zero, their energies agreed within 0.13 meV per atom in nine of ten, but about one magnetic run in fifty ended in another state."}, "notes": ["A learned potential took the relaxation's first steps, and DFT finished it. No distortion of lower symmetry was looked for, except any that an order of spins or orbitals brings, so the crystal may be unstable against one.", "The hull is built from a list of measured and predicted phases of these elements, in the same method. Most of those were relaxed by a learned potential and then loosely by DFT, which in a few left the potential's cell as it was.", "In our tests the cohesive energies of 22 transition metals missed by 0.4 eV per atom on average, and a compound carries its elements' errors in proportion.", "The states at the Fermi level are averaged over about 0.1 eV.", "The formation energy is relative to fcc Sr (ferromagnetic in r²SCAN, unlike the real metal; the moments lower that metal by about 8 meV per Sr atom), fcc Pd (ferromagnetic in r²SCAN, unlike the real metal; the moments lower that metal by about 10 meV per Pd atom) and fcc Ag.", "Our list of phases has no other structure of this formula, so none was compared."], "structure": {"cell": {"a": 5.684, "c": 13.494}, "sites": [["Sr", "6c", 0, 0, 0.3755], ["Pd", "9d", 0.5, 0, 0.5], ["Ag", "3a", 0, 0, 0]], "relaxed_in": "r²SCAN", "before_relaxation": {"source": "a guess, made by putting other elements into another crystal's structure, and relaxing or resizing it with learned potentials", "space_group": "R-3m", "cell": {"a": 5.687, "c": 13.411}, "sites": [["Sr", "6c", 0, 0, 0.3752], ["Pd", "9d", 0.5, 0, 0.5], ["Ag", "3a", 0, 0, 0]]}}, "values": {"formation_energy_eV_per_atom": -0.566, "energy_above_hull_meV_per_atom": 1, "cohesive_energy_eV_per_atom": 3.69, "band_gap_eV": 0.0, "states_at_fermi_level_per_eV_per_atom": 0.38, "unenhanced_sommerfeld_coefficient_mJ_per_K2_per_mol_of_atoms": 0.89, "density_g_per_cm3": 7.95, "volume_Å3_per_atom": 20.98, "magnetic_order": "none", "dimensions_of_bonding": 3, "is_polar": false, "nearest_neighbours_Å": {"Pd–Ag": 2.78, "Sr–Pd": 3.26}, "neighbours": {"Sr": "9 Pd (3 at 3.26 and 6 at 3.30 Å), 3 Ag at 3.33 Å and 4 Sr (1 at 3.36 and 3 at 3.47 Å)", "Pd": "2 Ag at 2.78 Å, 4 Pd at 2.84 Å and 6 Sr (2 at 3.26 and 4 at 3.30 Å) [icosahedron]", "Ag": "6 Pd at 2.78 Å and 6 Sr at 3.33 Å [icosahedron]"}, "lowest_mixture_of_other_formulas": [{"formula": "SrPd2", "space_group": "Fd-3m", "share_of_atoms": 0.75, "formation_energy_eV_per_atom": -0.661, "structure_is_from": "the Materials Project"}, {"formula": "SrAg2", "space_group": "Imma", "share_of_atoms": 0.25, "formation_energy_eV_per_atom": -0.287, "structure_is_from": "the Materials Project"}], "energy_above_that_mixture_meV_per_atom": 1}, "notes_on_the_results": {"notes": ["The relaxed crystal is itself among the listed phases, one built by analogy with a form of Sr₂Pd₃Au.", "No lower state came from starting with parallel spins."]}, "run_times": {"relaxation_and_ground_state": ["The learned potential PET-MAD, first guess at the structure, which DFT may not use (6 atoms): 8 s on 4 vCPUs (Intel Xeon).", "r²SCAN single point, 5 runs (6 atoms): from 7 s (4×4×4 k-mesh, spin-polarised) to 16 s (9×9×9 k-mesh) on 4 vCPUs (AMD EPYC), summing to 59 s.", "r²SCAN relaxation (6 atoms, 7×7×7 k-mesh, 4 steps): 10 s on 4 vCPUs (AMD EPYC).", "r²SCAN single point with band energies (6 atoms, 7×7×7 k-mesh, bands at 189 k-points): 14 s on 4 vCPUs (AMD EPYC).", "Together these used 6.1 vCPU-minutes."]}}